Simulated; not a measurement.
{"material": "amorphous SiO₂/largely crystalline HfO₂ with an oxide layer of 75% Ba and 25% Sr", "family": "dipole layers between amorphous silica and largely crystalline hafnia", "design": {"dopant": "Sr", "codopant": "Ba", "share": 75}, "added_cations_1e14_per_cm2": {"Ba": 5.44, "Sr": 1.81}, "method": "Learned potentials made this structure. NEP89 quenched the two films, and PET-MAD relaxed them, and then, with every mass set to 25 u, melted the middle of the stack at 5000 K, held it at 3200 K for 4.5 ps, cooled it to 1400 K in 9 ps and then to 100 K, and relaxed it. r²SCAN in our DFT code at 500 eV (PAW, Γ point, dipole correction) then relaxed it for up to 12 steps, towards 0.12 eV/Å. Atoms tagged 0 stayed where the potentials put them, and those tagged 2 moved as one body. The undoped stacks' and crystalline oxides' values were calculated beforehand in our DFT code, with the same PAW files. A threshold shift is the vacuum step of a blank, which is the same stack with a layer of HfO₂, less this stack's.", "check_against_measurements": {"summary": "This method missed its check against measured shifts twice. At first, against the stack with no layer, only three of La, Al, Y, Mg and Sc had the right sign, where four were asked. The blank was brought in after that, and Ti, Ta, Sr and three lanthanides were tried, the last with Y standing in for them in the melt. Differences between layers were then 0.32 V off (root mean square), where 0.25 was allowed and predicting no change gives 0.44. Against the blank, ten of the 11 shifts were too negative, and two of the three measured as positive weren't reproduced. The most negative shift was about twice the largest reported for it, and for the four new elements with negative measured shifts, differences were no better than predicting none. So the check supports a large change's direction, and not its size. Most measured doses are unknown, and two values are inferred from abstracts. The other elements, and the gap, thickness and energy, are unchecked.", "properties": {"threshold shift": {"bar": "missed, with differences between layers 0.32 V off, where 0.25 was allowed and predicting no change gives 0.44, and two of three measured positive shifts not reproduced", "least_change_taken_as_resolved": "0.75 V"}}}, "limits": "There is no silicon channel, gate metal or fixed charge, and the layer was put at the interface by hand. The potentials have no explicit long-range electrostatics. PET-MAD's energies favour large dipoles more than r²SCAN's do, so it probably exaggerates differences between layers. The slab's free faces can set its gap. The melt's height is fixed by an assumed volume for each oxide, which the added thickness mostly repeats.", "zero_of_the_shifts": "The blank only adds HfO₂ to HfO₂, which should shift nothing, yet its vacuum step lies 0.26 ± 0.05 V from that of the stack with no layer, for an unknown cause. So the zero of these shifts is unsure by about that much, and those from the blank were mostly more negative than the measured ones.", "cells": 128, "threshold_shift_V": {"mean": -1.369, "standard_error": 0.078}, "added_thickness_angstrom": {"mean": 2.965, "standard_error": 0.023}, "slab_gap_r2SCAN_plus_HSE06_opening_eV": {"mean": 4.607, "standard_error": 0.046}, "energy_per_cation_from_crystalline_oxide_eV": {"mean": -1.36, "standard_error": 0.032}, "single_cells_shifts_V": [-0.85, -1.76, -2.77, -1.89, -2.28, -0.07, -2.9, -2.75, -2.79, -2.55, -1.31, -0.97, -1.31, -3.09, -1.24, -1.31, -3.28, -0.88, -0.25, -0.56, -2.61, -0.87, -1.47, -1.01, -1.94, 0.23, -1.4, -0.76, -2.16, -2.38, -2.48, -1.27, -1.92, -0.7, -0.94, -2.04, -2.09, -0.62, -1.7, -1.15, -0.04, -1.01, -1.14, -0.11, -0.58, -0.98, -0.79, -0.74, 0.4, -0.21, -1.31, -1.84, -2.32, -1.83, -0.66, -1.56, -1.43, -1.83, -1.9, -1.88, -1.2, -1.55, -2.1, -1.44, 0.86, -2.13, -1.29, -0.17, -1.97, -0.49, -2.75, 0.72, -0.58, -1.73, -1.25, -2.09, -1.1, -1.64, -2.18, -2.47, -4.01, -1.36, -2.59, -1.01, -0.91, -0.02, -0.0, 0.14, -2.88, -1.32, -0.42, -1.23, -0.95, -0.76, -0.69, -0.45, -2.48, -1.57, -0.87, -2.21, -1.26, -2.0, -0.07, -1.92, -0.69, -1.64, -2.52, -2.15, -1.28, -0.74, -1.13, -2.61, -1.07, -1.3, -1.05, -0.8, -1.06, -1.89, -2.26, -1.26, -1.31, -0.85, -0.81, -1.51, -0.58, -1.93, 0.34, -1.9], "report": "Means over 128 cells, each ± its standard error. Learned potentials melted, quenched and relaxed them, and r²SCAN relaxed their middles further.\nThreshold shift from the blank: −1.37 ± 0.08 V. Single cells scatter by 0.88 V, with quartiles of −1.95, −1.30 and −0.80 V.\nThat is a dipole of −0.50 ± 0.03 D for each added cation, counted positive where the hafnia's side is positive.\nFrom the stack with no layer, the shift would be −1.10 ± 0.08 V. The check against measurements didn't settle which zero is better.\nFormal ionic charges on the same atoms, with no electronic screening, would give −1.67 ± 0.36 V from the blank.\nIn 4 of the cells, HSE06 at fixed atoms moves the shift by −0.04 ± 0.01 V. That isn't included.\nNo measured shift was compared for Ba.\nMeasured with Sr alone, in other stacks: the most negative of five caps of unknown dose (Kirsch et al., Applied Physics Letters, 2008), whose shifts were 0.25 to 0.6 V in size (Sivasubramani et al., VLSI Symposium 2007).\nBa: effective coordination number 5.4, with Ba–O bonds of 2.69 Å. Of its oxygens, 55% also bind Si and 53% Hf. Its depths have a standard deviation of 2.2 Å.\nSr: effective coordination number 5.1, with Sr–O bonds of 2.51 Å. Of its oxygens, 55% also bind Si and 50% Hf. Its depths have a standard deviation of 2.5 Å.\nAgainst the stack with no layer, Si–O–Si bridges change by −1.3 ± 0.2 a cell, and oxygens on just one Si by +2.7 ± 0.3. Against the blank, whose HfO₂ itself opens about two bridges, they change by +0.7 ± 0.2 and −1.4 ± 0.3.\nCells with an O–O bond: 1.\nThickness added to the stack with no layer: +2.96 ± 0.02 Å. The melt was held 3.00 Å taller, by an assumed 41.4 Å³ for each added cation with its oxygen, so this thickness mostly repeats an input.\nGap of the whole slab: 4.61 ± 0.05 eV, against 5.09 in the blank. It is r²SCAN's mean of 3.63 eV, plus the 0.97 eV that HSE06 adds in 4 of the cells.\nIn r²SCAN the highest filled state lies 93% on O, with 24% in the two unmelted outer layers. In r²SCAN the lowest empty state lies 58% on O, 17% on Hf, 14% on Si, 8% on Ba, with 47% in the two unmelted outer layers. A state's shares are as our DFT code divides it among the atoms, and another division would give other shares.\nEnergy to take in a cation from BaO (space group 225, relaxed in r²SCAN in VASP) and SrO (space group 225, relaxed in r²SCAN in VASP): −1.36 ± 0.03 eV. It includes what the fast quench leaves in the glass.\nr²SCAN's root mean square force on the melted atoms was 0.30 eV/Å before it relaxed them. The largest force left in a cell has a median of 0.10 eV/Å, and is at most 2.30.", "run_times": ["melt and quench of 2 cells with the learned potential PET-MAD, 64 runs (160 atoms): 3,698 to 8,943 s each on 4 vCPUs (AMD EPYC, Intel Xeon).", "r²SCAN relaxation in our DFT code, 128 runs (160 atoms): 133 to 767 s each on 16 vCPUs (AMD EPYC, Intel Xeon).", "HSE06 single point in our DFT code, 4 runs (160 atoms): 456 to 1,087 s each on 16 vCPUs (AMD EPYC, Intel Xeon)."]}